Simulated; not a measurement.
{"formula": "Cs3Na3Bi2", "space_group": "P3m1", "property": "refractive index and optical absorption", "method": {"name": "r²SCAN+rVV10 by independent particles, moved to HSE06's gap, without excitons, local fields, phonons or spin–orbit coupling", "program": "dft", "known_error": "In our test on PbTe, whose gap spin–orbit coupling nearly closes, this method falsely made it a solar cell of 28% efficiency."}, "notes": ["If p, d or f levels of Bi form a band edge, spin–orbit coupling mixes them, which can brighten a weak or forbidden transition, though not one that parity forbids, and can shrink the spread between polarisations.", "The remaining notes are on the crystal's structure and ground state.", "Without spin–orbit coupling, the gap in r²SCAN+rVV10 of a compound of Pb, Bi or Po can be far wider than the real one, as it is in PbTe and Bi₂Te₃.", "With spin–orbit coupling a gap in r²SCAN+rVV10 is usually too narrow, so it needn't be nearer the real one than the gap without."], "caution": "Some of these results are doubtful; see the notes after them.", "values": {"refractive_index_at_long_wavelengths": 2.93, "electronic_permittivity": 8.58, "refractive_index_at_589_nm": 2.33, "refractive_index_at_589_nm_by_polarisation": {"across c": 2.44, "along c": 2.17}, "birefringence_at_long_wavelengths": 0.136, "birefringence_at_589_nm": 0.274, "abbe_number": null, "onset_of_direct_absorption_at_1_per_μm_eV": 0.7, "onset_above_band_gap_eV": 0.39, "onset_of_direct_absorption_at_10_per_μm_eV": 1.51, "direct_absorption_at_589_nm_per_μm": 44, "efficiency_of_an_ideal_solar_cell_0.5_μm_thick_by_direct_absorption_percent": 4.8}, "structure": {"cell": {"a": 5.683, "c": 12.607}, "sites": [["Cs", "1a", 0, 0, 0], ["Cs", "1a", 0, 0, 0.3303], ["Cs", "1b", "1/3", "2/3", 0.5048], ["Na", "1b", "1/3", "2/3", 0.7943], ["Na", "1c", "2/3", "1/3", 0.1646], ["Na", "1c", "2/3", "1/3", 0.7028], ["Bi", "1a", 0, 0, 0.6867], ["Bi", "1b", "1/3", "2/3", 0.1715]], "relaxed_in": "r²SCAN+rVV10", "starting_structure": "a calculated one from the Open Quantum Materials Database"}, "ground_state": {"method": "r²SCAN+rVV10", "program": "dft", "energy_above_hull_meV_per_atom": 43, "magnetic_order": "none"}, "notes_on_the_results": {"notes": ["Spin–orbit coupling takes much of HSE06's gap, so this spectrum, which lacks it, may be far from the real one.", "Every transition is moved up by 0.09 eV, which makes the least direct gap 0.31 eV, as in HSE06. That is also its band gap.", "The transition across r²SCAN+rVV10's least direct gap, at Γ, is weak: its Kane energy 2|p|²/m is 0.29 eV, as a mean over polarisations (0.43 across c and 0.00 along c). That is summed over the 2 transitions within about 0.03 eV of the lowest. The first transition at that point whose mean Kane energy is 1 eV or more lies 0.36 eV higher.", "Direct absorption that is under 1 per μm, but can still matter in a thick piece, begins at the least direct gap of 0.31 eV.", "Some polarisation reaches 1 per μm at 0.68 eV, and at 0.87 eV all of them do, a spread of 0.19 eV. By axis, it is first reached at 0.68 eV across c and 0.87 eV along c.", "Up to 7 eV, the mean ε₂, smoothed by 0.1 eV, has peaks of 10 at 2.0 eV, 9.4 at 2.5 eV and 8.1 at 3.3 eV.", "Light of 589 nm lies above the direct gap, so the index there is the real part of a complex one, which we haven't tested and which can change fast with the wavelength. The mean index doesn't rise from 656 nm to 486, where it is 3.69 and 2.00, so it has no Abbe number.", "Sunlight (AM1.5G) offers 68.8 mA/cm² above the band gap of 0.31 eV, of which a film 500 nm thick on a mirror, with no reflection at its front, absorbs 60.9. With only the radiative loss of a perfect absorber with that gap, a film's efficiency would be 4.8%.", "Spin–orbit coupling, which is left out, leaves little or no band gap, and may move the onsets too. A solar cell's efficiency could be far from this one.", "The onsets share the error of HSE06's gap. In our tests on 27 semiconductors to which it gave under 1 eV, HSE06 missed the measured gap by 0.2 eV on average.", "The remaining notes are on the crystal's structure and ground state.", "Spin–orbit coupling takes the ground state's density of states at the Fermi level from 0.00 to 0.03 per eV per atom."]}, "run_times": {"this_property": ["HSE06 single point with band energies, 3 runs (8 atoms, 75 k-points): from 23 s (bands at 4 k-points) to 74 s (bands at 5 k-points) on 16 vCPUs, summing to 2.7 min.", "r²SCAN+rVV10 single point with independent-particle optics (8 atoms, 108 k-points, 101 bands, k·p interpolation between the k-points): 70 s on 4 vCPUs (Intel Xeon).", "r²SCAN+rVV10 single point with independent-particle optics (8 atoms, 108 k-points, 1 k-point for the optics, 12 empty bands): 47 s on 4 vCPUs (Intel Xeon).", "Together these used 51 vCPU-minutes."]}}